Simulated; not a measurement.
{"material": "amorphous In₅₇Zn₄₃ oxide", "family": "amorphous oxide semiconductors", "design": {"base": "In", "second": "Zn", "second_percent": 43, "third": null, "third_percent": 0, "fourth": null, "fourth_percent": 0}, "nominal_atomic_percent": {"In": 24.95, "O": 56.24, "Zn": 18.82}, "method": "One cell of this glass, which learned potentials quenched from the melt and DFT then relaxed. One cell's values scatter about the glass's. Springs kept the hot anions from pairing. So fast a quench leaves more disorder than a real glass has, and the composition may really crystallise or unmix. VASP then calculated the cells in r²SCAN+rVV10 at one k-point, without spin. A cell counts as relaxed if no force is over 0.15 eV/Å. A learned potential proposes how the ions follow a strain or a field, and directions in which it slides are pinned. That can leave one cell's modulus a fifth too high. The moduli are Voigt's averages, an upper bound. Neighbours are counted within 1.32 times the cation's usual distance to its three nearest anions, and their means are over the cations. The mean bond length averages each kind of bond's median. The formation energy is from the elements' crystals and molecules, whose runs had their own cutoff and k-meshes, with no correction. The electrons' responses are plain r²SCAN's. The spectrum is of independent electrons on a finer mesh, with the empty bands raised by HSE06's shift. Tauc's line is fitted where α is 30,000 to 200,000 per cm, and no gap is given where it ends well below the cells' lowest transitions. The index is at 633 nm, from ε∞ in a finite field, with that spectrum's dispersion.", "check_against_measurements": {"summary": "Against measurements on dense films and bulk glasses of oxides and oxynitrides, this method's mean error, and its root-mean-square error in a change, were: density 1% low and 5% (45 cases); Young's modulus 18% low and 21% (29 cases); index 1% high and 3% (34 cases); dielectric constant κ 3% low and 37% (76 cases); Tauc gap 13% low and 23% (31 cases, and 1 with no value). Over amorphous materials of all sorts, they were 1% high and 2% for 50 bond lengths, and 1% high and 13% for 53 coordination numbers. No formation energy or thermal conductivity was compared.", "properties": {"density": {"bar": "met", "least_change_taken_as_resolved": "12%"}, "Young's modulus": {"bar": "missed, with an error in a change of 21% (23% among films), against a bar of 11% and 64% for predicting no change", "least_change_taken_as_resolved": "26%"}, "refractive index": {"bar": "missed, with an error in a change of 4.1% among films, against a bar of 3.5% and 19% for predicting no change", "least_change_taken_as_resolved": "7%"}, "dielectric constant κ": {"bar": "missed, with an error in a change of 37% (45% among films), against a bar of 15% and 90% for predicting no change", "least_change_taken_as_resolved": "57%"}, "mean bond length": {"bar": "missed, with an error in a change of 2.7% among films, against a bar of 2% and 22% for predicting no change", "least_change_taken_as_resolved": "4%"}, "mean coordination number": {"bar": "missed, with an error in a change of 13% (15% among films), against a bar of 10% and 69% for predicting no change", "least_change_taken_as_resolved": "17%"}}}, "atoms_in_the_cell": {"In": 26, "O": 58, "Zn": 19}, "density_g_per_cm3": 6.486, "youngs_modulus_gpa": 101.741, "mean_coordination": 5.067, "mean_bond_length_angstrom": 2.111, "formation_energy_ev_per_atom": -1.679, "bulk_modulus_gpa": 106.196, "shear_modulus_gpa": 37.954, "failures": [], "structure_from_the_learned_potential": {"cubic_cell_side_angstrom": 10.993, "positions_angstrom": {"In": [[3.146, 5.504, 7.499], [7.008, 10.828, 8.567], [5.914, 2.561, 2.807], [8.775, 3.773, 1.972], [6.36, 1.066, 5.372], [5.855, 6.41, 2.37], [0.488, 9.099, 3.99], [9.083, 0.911, 3.634], [10.762, 5.248, 9.667], [8.817, 8.726, 1.523], [6.143, 7.8, 6.388], [10.58, 8.648, 9.664], [2.294, 0.189, 10.255], [6.357, 9.497, 3.488], [8.628, 5.587, 7.254], [9.165, 6.751, 4.214], [8.208, 2.994, 9.723], [9.247, 9.991, 6.323], [0.719, 6.235, 2.198], [4.832, 2.9, 10.352], [2.632, 6.037, 10.767], [3.427, 0.479, 2.49], [10.838, 0.881, 1.058], [6.126, 4.789, 5.146], [2.427, 3.328, 1.678], [5.35, 9.072, 0.473]], "O": [[1.645, 4.562, 3.139], [7.27, 3.947, 6.794], [6.699, 1.416, 9.972], [10.34, 2.37, 2.607], [4.404, 2.163, 1.474], [0.844, 1.254, 8.994], [3.592, 10.201, 0.668], [7.541, 6.42, 5.523], [5.029, 8.836, 5.044], [7.603, 7.675, 2.987], [3.72, 6.821, 9.185], [2.442, 1.379, 6.617], [6.475, 4.168, 9.96], [2.438, 1.903, 3.728], [4.102, 3.811, 8.35], [1.818, 1.444, 1.002], [5.163, 5.978, 6.817], [2.061, 7.196, 6.902], [5.205, 2.883, 4.832], [7.048, 9.976, 1.372], [1.162, 7.326, 9.834], [10.272, 5.553, 5.845], [9.91, 5.173, 3.037], [7.242, 6.489, 8.696], [7.694, 1.921, 1.957], [7.802, 10.479, 4.711], [5.364, 0.45, 3.524], [6.875, 4.522, 2.836], [9.03, 7.563, 10.829], [2.745, 10.043, 8.461], [2.455, 4.373, 5.825], [10.436, 7.852, 2.621], [5.965, 9.081, 9.491], [9.502, 3.883, 8.336], [0.884, 4.932, 0.446], [4.658, 5.775, 3.938], [3.626, 1.507, 9.399], [2.234, 9.829, 3.086], [9.731, 10.525, 2.192], [3.689, 4.391, 0.4], [10.816, 9.748, 7.789], [10.779, 2.762, 5.605], [2.449, 7.211, 1.45], [0.666, 9.983, 0.087], [4.895, 8.361, 2.409], [7.973, 2.253, 4.766], [1.796, 7.324, 4.084], [5.652, 0.451, 7.129], [6.071, 6.89, 0.354], [1.344, 4.449, 8.409], [7.58, 9.04, 7.294], [10.013, 6.816, 8.339], [9.403, 1.528, 10.7], [8.698, 0.869, 7.457], [8.78, 10.056, 9.727], [8.989, 4.568, 0.038], [10.104, 8.269, 5.393], [10.739, 10.93, 4.89]], "Zn": [[2.761, 5.661, 4.406], [1.252, 10.986, 7.482], [0.02, 3.763, 3.952], [5.897, 4.475, 8.079], [1.063, 1.349, 5.025], [2.008, 9.015, 1.206], [2.252, 2.679, 8.44], [3.497, 8.281, 3.843], [7.934, 8.291, 9.199], [7.641, 5.907, 10.652], [9.984, 0.596, 8.984], [5.528, 7.052, 9.361], [0.548, 4.227, 6.631], [7.732, 0.586, 0.481], [3.32, 2.727, 5.294], [3.905, 0.449, 7.711], [2.411, 8.19, 8.488], [8.923, 2.622, 6.488], [0.194, 7.159, 6.683]]}}, "structure_relaxed_by_dft": {"cubic_cell_side_angstrom": 10.969, "positions_angstrom": {"In": [[3.137, 5.49, 7.49], [6.997, 10.784, 8.561], [5.913, 2.547, 2.8], [8.77, 3.765, 1.963], [6.371, 1.09, 5.376], [5.807, 6.392, 2.36], [0.48, 9.087, 3.973], [9.08, 0.919, 3.622], [10.719, 5.284, 9.659], [8.791, 8.706, 1.499], [6.112, 7.784, 6.398], [10.568, 8.645, 9.649], [2.303, 0.178, 10.227], [6.344, 9.478, 3.492], [8.597, 5.572, 7.223], [9.126, 6.743, 4.191], [8.194, 2.981, 9.69], [9.228, 9.968, 6.302], [0.716, 6.224, 2.195], [4.827, 2.88, 10.35], [2.612, 5.982, 10.726], [3.443, 0.47, 2.48], [10.824, 0.886, 1.044], [6.11, 4.783, 5.122], [2.406, 3.309, 1.704], [5.342, 9.051, 0.474]], "O": [[1.633, 4.564, 3.15], [7.239, 3.929, 6.778], [6.689, 1.405, 9.948], [10.345, 2.373, 2.604], [4.414, 2.139, 1.461], [0.854, 1.251, 8.97], [3.592, 10.174, 0.662], [7.511, 6.417, 5.509], [5.011, 8.824, 5.051], [7.574, 7.659, 2.971], [3.696, 6.811, 9.164], [2.442, 1.357, 6.571], [6.465, 4.152, 9.968], [2.447, 1.921, 3.684], [4.09, 3.814, 8.363], [1.825, 1.436, 0.985], [5.137, 5.96, 6.793], [2.05, 7.175, 6.876], [5.197, 2.88, 4.826], [7.028, 9.954, 1.375], [1.13, 7.266, 9.795], [10.242, 5.521, 5.818], [9.878, 5.171, 3.026], [7.201, 6.44, 8.67], [7.693, 1.924, 1.945], [7.796, 10.465, 4.703], [5.364, 0.452, 3.529], [6.858, 4.522, 2.827], [9.025, 7.519, 10.798], [2.743, 10.018, 8.426], [2.434, 4.36, 5.832], [10.411, 7.848, 2.594], [5.953, 9.052, 9.463], [9.486, 3.881, 8.303], [0.863, 4.903, 0.458], [4.628, 5.768, 3.936], [3.634, 1.495, 9.377], [2.228, 9.825, 3.088], [9.702, 10.51, 2.17], [3.69, 4.375, 0.435], [10.787, 9.742, 7.774], [10.763, 2.742, 5.606], [2.447, 7.175, 1.422], [0.678, 9.95, 0.083], [4.874, 8.351, 2.412], [7.971, 2.277, 4.736], [1.776, 7.325, 4.073], [5.658, 0.436, 7.115], [6.051, 6.879, 0.352], [1.339, 4.461, 8.429], [7.575, 9.006, 7.279], [9.951, 6.838, 8.298], [9.393, 1.531, 10.662], [8.67, 0.862, 7.439], [8.763, 10.018, 9.726], [8.983, 4.554, 0.028], [10.072, 8.247, 5.374], [10.719, 10.906, 4.876]], "Zn": [[2.736, 5.659, 4.419], [1.251, 10.964, 7.437], [0.004, 3.784, 3.976], [5.886, 4.487, 8.081], [1.07, 1.352, 4.977], [2.019, 8.986, 1.221], [2.247, 2.688, 8.455], [3.492, 8.264, 3.863], [7.947, 8.228, 9.147], [7.613, 5.878, 10.642], [9.976, 0.588, 8.957], [5.504, 7.04, 9.359], [0.534, 4.208, 6.652], [7.73, 0.575, 0.482], [3.313, 2.731, 5.275], [3.906, 0.459, 7.676], [2.398, 8.175, 8.465], [8.911, 2.627, 6.483], [0.185, 7.144, 6.655]]}}, "run_times": ["melt and quench on the learned potential PET-MAD-S 1.6 (with VASP's single points, to correct its pressure), 4 runs (96 to 103 atoms): 2,804 to 3,778 s each on 16 vCPUs (AMD EPYC).", "r²SCAN+rVV10 relaxation in VASP, 6 runs (96 to 103 atoms): 715 to 3,349 s each on 16 vCPUs (AMD EPYC, Intel Xeon).", "r²SCAN response to a field in VASP, 4 runs (96 to 103 atoms): 2,691 to 4,236 s each on 16 vCPUs (AMD EPYC).", "r²SCAN+rVV10 force constants in VASP, 4 runs (96 to 103 atoms): 1,379 to 2,543 s each on 16 vCPUs (AMD EPYC).", "r²SCAN+rVV10 elastic constants in VASP, 6 runs (96 to 103 atoms): 2,207 to 3,541 s each on 16 vCPUs (AMD EPYC, Intel Xeon).", "HSE06 levels in VASP, 4 runs (96 to 103 atoms): 249 to 496 s each on 16 vCPUs (AMD EPYC).", "r²SCAN optical spectrum in VASP, 4 runs (96 to 103 atoms): 1,490 to 2,583 s each on 16 vCPUs (AMD EPYC).", "melt and quench on the learned potential PET-MAD-S 1.6, 2 runs (98 atoms): 2,849 to 3,871 s each on 16 vCPUs (AMD EPYC)."]}